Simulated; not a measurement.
{"material": "NbAl₃ on Si(001)", "family": "metallic compounds on silicon and germanium", "design": {"semiconductor": "Si", "face": "(001)", "contact": "NbAl3"}, "name": "NbAl₃ on Si(001)", "semiconductor": "Si", "semiconductor_face": "(001)", "contact": "NbAl3", "contact_structure": "D0₂₂", "contact_space_group": "I4/mmm", "spin": "none, so any magnetic order is left out", "terminating_element": null, "segregated_element": null, "method": "Periodic cells of alternating semiconductor and contact, each with two interfaces and its own orientation of the contact, which takes the strain. The learned potential PET-MAD chose each cell's endings and arrangement. Our DFT code then relaxed all but the semiconductor's middle in r²SCAN (PAW, 480 eV). A barrier joins r²SCAN's Fermi level to the bulk's HSE06 band edges through the electrostatic potential in that middle, with spin–orbit coupling in the valence edge. It and the interface energy are means of the cell's two interfaces. The interface energy is against the bulk semiconductor and the strained contact, whose strain energy is the learned potential's, at the chemical potentials given, and against the pure element for any added atoms. A relaxation has settled once its forces are under 0.12 eV/Å and the next step promises under 0.03 eV, or once they are under 0.35 eV/Å and two steps have gained under 0.03 eV.", "check_against_measurements": {"summary": "This method failed its comparison with measurements on such contacts. Against published barriers of 12 compound contacts on Si and Ge, half of them sputtered nitrides and most with one reading, it was 0.30 eV off (root mean square). The difference between two contacts was 0.36 eV off, which is worse than the 0.26 eV of predicting none, and had the right sign in only 7 of 18 pairs that differ by 0.2 eV or more. Three of the nitrides, including the worst miss, had an amorphous layer at the interface, which the calculation lacks, but it fails without them too. SiGe and interface energies are unchecked. So these values are this method's, and aren't known to be a real contact's.", "properties": {}}, "notes": ["with one cell, the barrier is that of the arrangement found, and another search could give a different one", "every interface is clean and at 0 K; the search lets the outer 3 to 4 Å of each crystal mix, which for a reactive metal can take up most or all of the contact, as that may be only 11 Å thick", "the search is short and can miss the lowest arrangement, and the barriers have no image lowering or band bending", "the k-mesh is shifted to leave out the zone's centre, so states at a band's very edge aren't sampled; a negative barrier means that the Fermi level lies in the band, and its size is rough", "VASP supplied the band edges' small steps from the k-mesh to the true extrema, and the spin–orbit shift"], "electron_barrier_eV": 0.34, "hole_barrier_eV": 0.78, "hse06_band_gap_eV": 1.12, "interface_energy_J_per_m2": 1.32, "values_are": "means over the cells", "cells_without_a_result": 0, "barrier_standard_error_eV": 0.14, "barrier_standard_error_is": "from the 0.14 eV by which such a contact's cells usually scatter", "chemical_potentials_against_the_elements_eV": {"Si": 0.0, "Nb": -0.96, "Al": -0.32}, "cells": [{"contact_face": "(001)", "contact_strains_percent": [0.3, 0.3], "area_angstrom2": 59.2, "formula": "Al44Nb12Si64", "electron_barrier_eV": 0.34, "hole_barrier_eV": 0.78, "interface_energy_J_per_m2": 1.32, "k_mesh": [4, 4, 1], "largest_force_eV_per_angstrom": 0.085, "relaxation_settled": true, "thickest_mixed_layer_angstrom": 0.0, "contact_atoms": 56, "contact_atoms_over_3.6_angstrom_from_the_semiconductors": 40, "structure_from_the_learned_potential": {"lattice_angstrom": [[7.693, 0.0, 0.0], [0.0, 7.693, 0.0], [3.832, 1.904, 36.658]], "species": ["Al", "Al", "Al", "Al", "Nb", "Nb", "Nb", "Nb", "Al", "Al", "Al", "Al", "Al", "Al", "Al", "Al", "Si", "Si", "Si", "Si", "Si", "Si", "Si", "Si", "Si", "Si", "Si", "Si", "Si", "Si", "Si", "Si", "Si", "Si", "Si", "Si", "Si", "Si", "Si", "Si", "Si", "Si", "Si", "Si", "Si", "Si", "Si", "Si", "Si", "Si", "Si", "Si", "Si", "Si", "Si", "Si", "Si", "Si", "Si", "Si", "Si", "Si", "Si", "Si", "Si", "Si", "Si", "Si", "Si", "Si", "Si", "Si", "Si", "Si", "Si", "Si", "Si", "Si", "Si", "Si", "Al", "Al", "Al", "Al", "Al", "Al", "Al", "Al", "Nb", "Nb", "Nb", "Nb", "Al", "Al", "Al", "Al", "Al", "Al", "Al", "Al", "Al", "Al", "Al", "Al", "Al", "Al", "Al", "Al", "Nb", "Nb", "Nb", "Nb", "Al", "Al", "Al", "Al", "Al", "Al", "Al", "Al"], "cartesian_positions_angstrom": [[3.852, 1.929, -14.139], [7.699, 5.775, -14.139], [7.699, 1.929, -14.139], [3.852, 5.775, -14.139], [5.776, 7.699, -14.001], [1.93, 3.852, -14.001], [5.776, 3.852, -14.001], [1.93, 7.699, -14.001], [5.772, 1.929, -12.086], [1.926, 1.929, -12.086], [5.773, 5.776, -12.086], [1.926, 5.776, -12.086], [3.852, 3.852, -11.908], [7.698, 3.852, -11.908], [7.698, 7.699, -11.908], [3.852, 7.698, -11.908], [3.85, 5.774, -10.253], [7.696, 1.928, -10.253], [3.85, 1.928, -10.253], [7.696, 5.774, -10.253], [1.926, 5.773, -8.842], [5.773, 1.927, -8.841], [5.773, 5.773, -8.841], [1.926, 1.927, -8.842], [5.772, 7.696, -7.483], [5.771, 3.849, -7.483], [1.927, 3.85, -7.485], [1.927, 7.696, -7.485], [3.847, 3.847, -6.122], [3.847, 0.001, -6.122], [0.003, 3.847, -6.124], [0.004, 0.001, -6.124], [3.846, 5.77, -4.76], [3.846, 1.923, -4.76], [0.0, 5.77, -4.76], [0.0, 1.923, -4.76], [5.77, 1.923, -3.4], [5.77, 5.77, -3.4], [1.923, 1.923, -3.4], [1.923, 5.77, -3.4], [5.77, 3.846, -2.04], [5.77, 7.693, -2.04], [1.923, 3.846, -2.04], [1.923, 7.693, -2.04], [0.0, 0.0, -0.68], [0.0, 3.846, -0.68], [3.846, 0.0, -0.68], [3.846, 3.846, -0.68], [0.0, 1.923, 0.68], [0.0, 5.77, 0.68], [3.846, 1.923, 0.68], [3.846, 5.77, 0.68], [1.923, 5.77, 2.04], [1.923, 1.923, 2.04], [5.77, 5.77, 2.04], [5.77, 1.923, 2.04], [1.923, 7.693, 3.4], [1.923, 3.846, 3.4], [5.77, 7.693, 3.4], [5.77, 3.846, 3.4], [3.846, 3.846, 4.76], [3.846, 0.0, 4.76], [0.0, 3.846, 4.76], [0.0, 0.0, 4.76], [3.844, 5.769, 6.124], [3.843, 1.922, 6.124], [7.692, 5.769, 6.124], [7.692, 1.922, 6.124], [5.768, 5.764, 7.482], [1.921, 5.764, 7.483], [1.922, 1.918, 7.486], [5.767, 1.918, 7.484], [1.919, 7.686, 8.84], [1.919, 3.841, 8.841], [5.766, 3.841, 8.84], [5.766, 7.686, 8.84], [3.842, 7.685, 10.252], [3.842, 3.838, 10.253], [7.688, 7.685, 10.253], [7.688, 3.838, 10.253], [7.686, 5.76, 11.909], [3.84, 5.76, 11.909], [7.686, 1.913, 11.909], [3.84, 1.913, 11.909], [1.916, 3.834, 12.09], [1.916, 7.681, 12.09], [5.762, 3.834, 12.09], [5.762, 7.681, 12.09], [5.765, 5.76, 14.006], [1.919, 1.914, 14.006], [1.919, 5.76, 14.006], [5.765, 1.914, 14.006], [7.688, 7.682, 14.139], [3.842, 3.836, 14.139], [7.688, 3.836, 14.139], [3.842, 7.682, 14.139], [-0.006, 1.912, 16.207], [-0.006, 5.759, 16.207], [3.84, 1.912, 16.207], [3.84, 5.759, 16.207], [5.763, 7.681, 16.212], [5.763, 3.835, 16.212], [1.916, 7.681, 16.212], [1.916, 3.835, 16.212], [5.764, 1.911, 18.33], [5.764, 5.758, 18.33], [1.917, 1.911, 18.33], [1.917, 5.758, 18.33], [3.841, 3.836, 18.331], [3.841, 7.682, 18.331], [-0.006, 3.836, 18.331], [-0.006, 7.682, 18.331], [5.763, 3.834, 20.447], [5.763, 7.68, 20.447], [1.916, 3.834, 20.447], [1.916, 7.68, 20.447], [3.838, 1.909, 20.451], [3.838, 5.756, 20.451], [7.685, 1.909, 20.451], [7.685, 5.756, 20.451]]}, "structure_relaxed_in_r2scan": {"lattice_angstrom": [[7.693, 0.0, 0.0], [0.0, 7.693, 0.0], [3.841, 1.907, 36.808]], "species": ["Al", "Al", "Al", "Al", "Nb", "Nb", "Nb", "Nb", "Al", "Al", "Al", "Al", "Al", "Al", "Al", "Al", "Si", "Si", "Si", "Si", "Si", "Si", "Si", "Si", "Si", "Si", "Si", "Si", "Si", "Si", "Si", "Si", "Si", "Si", "Si", "Si", "Si", "Si", "Si", "Si", "Si", "Si", "Si", "Si", "Si", "Si", "Si", "Si", "Si", "Si", "Si", "Si", "Si", "Si", "Si", "Si", "Si", "Si", "Si", "Si", "Si", "Si", "Si", "Si", "Si", "Si", "Si", "Si", "Si", "Si", "Si", "Si", "Si", "Si", "Si", "Si", "Si", "Si", "Si", "Si", "Al", "Al", "Al", "Al", "Al", "Al", "Al", "Al", "Nb", "Nb", "Nb", "Nb", "Al", "Al", "Al", "Al", "Al", "Al", "Al", "Al", "Al", "Al", "Al", "Al", "Al", "Al", "Al", "Al", "Nb", "Nb", "Nb", "Nb", "Al", "Al", "Al", "Al", "Al", "Al", "Al", "Al"], "cartesian_positions_angstrom": [[3.848, 1.928, -14.186], [7.694, 5.774, -14.186], [7.694, 1.928, -14.186], [3.848, 5.774, -14.186], [5.771, 7.697, -14.095], [1.924, 3.851, -14.095], [5.771, 3.851, -14.095], [1.925, 7.697, -14.095], [5.771, 1.927, -12.123], [1.925, 1.927, -12.123], [5.771, 5.773, -12.123], [1.925, 5.773, -12.123], [3.848, 3.85, -11.933], [7.694, 3.85, -11.933], [7.694, 7.696, -11.933], [3.848, 7.696, -11.933], [3.849, 5.772, -10.29], [7.695, 1.925, -10.29], [3.849, 1.925, -10.29], [7.695, 5.772, -10.29], [1.926, 5.771, -8.842], [5.772, 1.924, -8.842], [5.772, 5.771, -8.842], [1.926, 1.924, -8.842], [5.771, 7.694, -7.483], [5.771, 3.848, -7.482], [1.925, 3.848, -7.482], [1.925, 7.694, -7.482], [3.848, 3.847, -6.127], [3.848, 0.0, -6.127], [0.001, 3.847, -6.126], [0.001, 0.0, -6.126], [3.846, 5.77, -4.76], [3.846, 1.923, -4.76], [0.0, 5.77, -4.76], [0.0, 1.923, -4.76], [5.77, 1.923, -3.4], [5.77, 5.77, -3.4], [1.923, 1.923, -3.4], [1.923, 5.77, -3.4], [5.77, 3.846, -2.04], [5.77, 7.693, -2.04], [1.923, 3.846, -2.04], [1.923, 7.693, -2.04], [0.0, 0.0, -0.68], [0.0, 3.846, -0.68], [3.846, 0.0, -0.68], [3.846, 3.846, -0.68], [0.0, 1.923, 0.68], [0.0, 5.77, 0.68], [3.846, 1.923, 0.68], [3.846, 5.77, 0.68], [1.923, 5.77, 2.04], [1.923, 1.923, 2.04], [5.77, 5.77, 2.04], [5.77, 1.923, 2.04], [1.923, 7.693, 3.4], [1.923, 3.846, 3.4], [5.77, 7.693, 3.4], [5.77, 3.846, 3.4], [3.846, 3.846, 4.76], [3.846, 0.0, 4.76], [0.0, 3.846, 4.76], [0.0, 0.0, 4.76], [3.845, 5.769, 6.121], [3.845, 1.923, 6.121], [7.691, 5.769, 6.121], [7.691, 1.923, 6.121], [5.768, 5.767, 7.474], [1.921, 5.767, 7.473], [1.921, 1.921, 7.473], [5.768, 1.921, 7.474], [1.92, 7.69, 8.829], [1.92, 3.844, 8.829], [5.766, 3.844, 8.829], [5.766, 7.69, 8.829], [3.843, 7.688, 10.275], [3.843, 3.841, 10.275], [7.69, 7.688, 10.275], [7.69, 3.841, 10.275], [7.689, 5.762, 11.916], [3.843, 5.762, 11.916], [7.689, 1.916, 11.916], [3.843, 1.916, 11.916], [1.92, 3.838, 12.105], [1.92, 7.685, 12.105], [5.766, 3.838, 12.105], [5.766, 7.685, 12.105], [5.766, 5.761, 14.074], [1.92, 1.914, 14.074], [1.92, 5.761, 14.074], [5.766, 1.914, 14.074], [7.689, 7.684, 14.167], [3.843, 3.838, 14.167], [7.689, 3.838, 14.167], [3.843, 7.684, 14.167], [-0.004, 1.914, 16.26], [-0.004, 5.76, 16.26], [3.842, 1.914, 16.26], [3.842, 5.76, 16.26], [5.766, 7.683, 16.248], [5.766, 3.836, 16.248], [1.919, 7.683, 16.248], [1.919, 3.836, 16.248], [5.766, 1.913, 18.391], [5.766, 5.759, 18.391], [1.919, 1.913, 18.391], [1.919, 5.759, 18.391], [3.842, 3.836, 18.392], [3.842, 7.682, 18.392], [-0.004, 3.836, 18.392], [-0.004, 7.682, 18.392], [5.766, 3.836, 20.537], [5.766, 7.682, 20.537], [1.919, 3.836, 20.537], [1.919, 7.682, 20.537], [3.842, 1.912, 20.524], [3.842, 5.758, 20.524], [7.689, 1.912, 20.524], [7.689, 5.758, 20.524]]}}], "notes_on_the_results": {"notes": ["the chemical potentials given are in the middle of the range that the two crystals allow; the search could add or remove atoms at those, as if from a reservoir, and the interface energy includes what that gained; had the two crystals been their only source, with pure elements left over, the same cells would give about 1.7 J/m², or less if those elements reacted in turn"]}, "run_times": ["structure search with the learned potential PET-MAD, 2 runs (120 to 150 atoms): 632 to 770 s each on 16 vCPUs (AMD EPYC).", "r²SCAN relaxation in our DFT code (120 atoms): 55 s on 16 vCPUs (AMD EPYC).", "r²SCAN single point in our DFT code (120 atoms): 206 s on 16 vCPUs (AMD EPYC)."]}